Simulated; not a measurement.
{"formula": "TaSb2", "space_group": "C2/m", "property": "plasma frequency and Fermi velocity", "method": {"name": "r²SCAN", "program": "The DFT code and BoltzTraP2 26.3.1", "known_error": "In our tests on 28 metals, its plasma frequencies missed the measured ones by 13% in the median and were mostly too high, most of all in the magnets Fe and FeSn, at 1.7 and 2.6 times the measured."}, "caution": "Some of these results are doubtful; see the notes after them.", "structure": {"cell": {"a": 10.272, "b": 3.69, "c": 8.356, "beta": 120.48}, "sites": [["Ta", "4i", 0.151, 0, 0.1893], ["Sb", "4i", 0.1483, 0, 0.5347], ["Sb", "4i", 0.4048, 0, 0.11]], "relaxed_in": "r²SCAN", "starting_structure": "a calculated one from the Materials Project"}, "values": {"plasma_frequency_eV": null, "rms_fermi_velocity_1e5_m_per_s": null, "resistivity_times_mean_free_path_1e-16_ohm_m2": null}, "ground_state": {"method": "r²SCAN", "program": "dft", "energy_above_hull_meV_per_atom": 0, "magnetic_order": "none"}, "notes_on_the_results": {"notes": ["BoltzTraP2 interpolated the bands from 1130 irreducible k-points. The sums over the Fermi surface are at 300 K, without spin–orbit coupling. The plasma frequency is Drude's, unscreened. All electrons are taken to have one mean free path λ, which isn't calculated. Correlations that make electrons heavier are left out. The figures below failed a check, so they are only a guide, and aren't given as values.", "The plasma frequency is 1.51 eV at 11° from the normal to the bc plane, 1.43 along b and 1.13 at 11° from c, with a root mean square of 1.37. The root-mean-square velocity is 3.78 × 10⁵ m/s.", "The resistivity times λ is 91.2 × 10⁻¹⁶ Ω m² at 10° from the normal to the bc plane, 96.3 along b and 138 at 10° from c, with a harmonic mean of 105.", "These figures aren't quite converged: between the two densest k-meshes that were used, the lowest, the middle and the highest plasma frequency differ by 0.10, 0.08 and 0.05 eV, and their root mean square by 5%.", "These figures fail our check of the slopes at some points, where the interpolated ones are about 6% too shallow."]}, "run_times": {"this_property": ["r²SCAN single point with band energies (6 atoms, 384 k-points, bands at 148 k-points): 19 s on 4 vCPUs (AMD EPYC).", "r²SCAN single point with band energies, 4 runs (6 atoms, 384 k-points): from 8 s (bands at 320 k-points) to 34 s (bands at 1,130 k-points) on 16 vCPUs, summing to 69 s.", "BoltzTraP2, band interpolation and Boltzmann transport, 3 runs (6 atoms, 3 bands): from 3 s (148 irreducible k-points) to 6 s (1,130 irreducible k-points) on 4 vCPUs (Intel Xeon), summing to 14 s.", "Together these used 21 vCPU-minutes."]}}